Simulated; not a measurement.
{"formula": "CeO2", "space_group": "Fm-3m", "property": "a dopant's or impurity's charge states, levels and formation energy", "of": {"defect": "interstitial W"}, "series": ["Guests between the atoms in CeO2 (Fm-3m)", "W between the atoms in different crystals"], "results": {"r²SCAN": {"method": {"name": "r²SCAN supercell at one k-point, searched from several starting structures in PBEsol, corrected for its size, and set against HSE06's band edges, with the energies of the states that are stable or nearly so from a larger supercell of 117 atoms", "program": "VASP 6.6.1 for the supercells and the alignment of the band edges, and our DFT code for the host's permittivities, gap in HSE06 and competing phases, with our own scripts for the search, the relaxations and the size correction", "known_error": "As it's run here, against 10 measured levels of interstitials (all in Si or Ge), this method was 0.08 eV off on average, or 7% of the gap (18% at worst), where guessing mid-gap is 27% off. Any that it didn't find in the gap (2) count as at its edge. That passed our mark. As it's run here, against 33 measured levels of 4d and 5d metals on a site (21 in Si or Ge), this method was 0.18 eV off on average, or 14% of the gap (35% at worst), and mostly too high, where guessing mid-gap is 26% off. Any that it didn't find in the gap (5) count as at its edge. That passed our mark. The tests of the method as it's run here weren't blind: the calculation, and our rules for which values count, were refined after results on those cases had been seen, though nothing was fitted to them. Formation energies were checked only for 8 interstitial 3d metals in Si, and were 0.43 eV (16%) from measured ones on average, and mostly too low.", "formation_energies": "They are VASP's, all lowered by 0.29 eV, which is our DFT code's difference from it on single points at a charge of +4, each with its own elements. That is because VASP's PAW files here are lighter. At a charge of +6 the shifted energy still lies about 0.35 eV above our DFT code's."}, "values": {"host_band_gap_in_HSE06_eV": 3.63, "stable_charges": [6, 4, 3, 2, 1], "further_charges_may_be_stable": true, "transition_levels": [{"charges": "+6/+4", "above_valence_band_eV": 1.44, "below_conduction_band_eV": 2.19}, {"charges": "+4/+3", "above_valence_band_eV": 1.9, "below_conduction_band_eV": 1.73}, {"charges": "+3/+2", "above_valence_band_eV": 1.91, "below_conduction_band_eV": 1.72}, {"charges": "+2/+1", "above_valence_band_eV": null, "below_conduction_band_eV": null}], "formation_energy_with_fermi_level_at_valence_band_top_eV": {"+6": -10.54, "+5": -9.04, "+4": -7.67, "+3": -5.77, "+2": -3.86, "+1": null}, "formation_energy_with_fermi_level_in_mid_gap_eV": -0.41, "growth_for_these_energies": {"favours_the_defect": "most", "chemical_potentials_from_elements_at_0_K_eV": {"W": -0.29}, "in_equilibrium_with": ["solid Ce₂WO₆ from the Materials Project", "solid Ce₁₁O₂₀ from the Materials Project"]}, "unpaired_electrons": {"+6": 0, "+4": 2, "+3": 1, "+2": 0}}, "bader_charges": {"method": "Bader's partition of r²SCAN's density in our DFT code, on VASP's structures and spins, in units of e. They are usually much smaller than formal charges.", "by_the_cell's_charge": {"+6": {"guest": 2.97, "nearest_neighbours": [{"element": "O", "count": 6, "mean_charge": -1.13, "in_the_perfect_crystal": -1.2}]}, "+4": {"guest": 2.44, "nearest_neighbours": [{"element": "O", "count": 8, "mean_charge": -1.19, "in_the_perfect_crystal": -1.2}]}, "+3": {"guest": 2.22, "nearest_neighbours": [{"element": "O", "count": 8, "mean_charge": -1.2, "in_the_perfect_crystal": -1.2}]}, "+2": {"guest": 1.99, "nearest_neighbours": [{"element": "O", "count": 8, "mean_charge": -1.21, "in_the_perfect_crystal": -1.2}]}}}, "second_code": {"method": "Our DFT code repeated the stable states in r²SCAN as single points on VASP's structures and spins, with its own PAW files and its own energies of the elements. It then searched each for a lower electronic state, with the spin free and the atoms held. The structures, the band edges, any change in a larger supercell and any hydrogen-like estimate are taken from the first calculation, so those aren't checked.", "levels_above_valence_band": {"(+6/+4)": {"VASP_eV": 1.44, "dft_eV": 1.62, "difference_as_percent_of_the_gap": 4.9}, "(+4/+3)": {"VASP_eV": 1.9, "dft_eV": 2.02, "difference_as_percent_of_the_gap": 3.5}, "(+3/+2)": {"VASP_eV": 1.91, "dft_eV": 2.02, "difference_as_percent_of_the_gap": 3.0}}, "formation_energy_from_the_elements_in_mid_gap": {"dft_eV": -0.7, "difference_as_percent": -71.3}, "search_by_charge": {"+6": "It found no state more than 0.05 eV lower.", "+4": "It found no state more than 0.05 eV lower.", "+3": "It found no state more than 0.05 eV lower.", "+2": "It found no state more than 0.05 eV lower."}}, "g0w0": {"method": "Our DFT code ran G₀W₀ from r²SCAN, without spin–orbit coupling, on the host's own cell, with a k-mesh of 4×4×4, and on the defect's closed shells, with the supercell's 60 sites and one k-point. A closed shell's quasiparticle gives the level with the atoms held, and our own code corrects that for the cell's size, taking its charge as a point. VASP's energy of the relaxation that follows is added where an electron leaves, and subtracted where one arrives. A level that takes several electrons at once is the mean of its steps. These levels weren't converged in the cell's size or checked against measurements, and a d or f level can depend strongly on the functional from which G₀W₀ starts.", "host's_gap_eV": 3.35, "levels": {"(+3/+2)": {"r²SCAN's_level_as_percent_of_HSE06's_gap": 53, "G₀W₀'s_level_above_its_valence_band_eV": 1.83, "as_percent_of_its_gap": 55, "steps": [{"from_charge": 2, "to_charge": 3, "G₀W₀'s_level_with_the_atoms_held_eV": 1.46, "r²SCAN's_relaxation_energy_eV": 0.42, "change_in_a_larger_supercell_eV": -0.04}]}}}}, "HSE06": {"method": {"name": "HSE06 supercell at one k-point, with the atoms relaxed from where r²SCAN left them after a search in PBEsol, and corrected for its size, with r²SCAN's changes of energy in a larger supercell of 117 atoms", "program": "Our DFT code, after the semilocal runs in VASP 6.6.1, with our own scripts for the search, the relaxations and the size correction", "known_error": "As it's run here, against 9 measured levels of interstitials (all in Si or Ge), this method was 0.13 eV off on average, or 12% of the gap (28% at worst), where guessing mid-gap is 26% off. Any that it didn't find in the gap (2) count as at its edge. That missed our pass mark, since it lacked over a fifth of the levels. It gave no value for 1 more. As it's run here, against 33 measured levels of 4d and 5d metals on a site (21 in Si or Ge), this method was 0.12 eV off on average, or 10% of the gap (32% at worst), and mostly too high, where guessing mid-gap is 26% off. Any that it didn't find in the gap (6) count as at its edge. That passed our mark. The tests of the method as it's run here weren't blind: the calculation, and our rules for which values count, were refined after results on those cases had been seen, though nothing was fitted to them."}, "values": {"host_band_gap_eV": 3.63, "stable_charges": null, "transition_levels": [{"charges": "+6/+4", "above_valence_band_eV": 1.83, "below_conduction_band_eV": 1.79}, {"charges": "+4/+3", "above_valence_band_eV": 2.24, "below_conduction_band_eV": 1.39}, {"charges": "+3/+2", "above_valence_band_eV": 2.25, "below_conduction_band_eV": 1.38}, {"charges": "+2/+1", "above_valence_band_eV": null, "below_conduction_band_eV": null}, {"charges": "+1/0", "above_valence_band_eV": null, "below_conduction_band_eV": null}]}}, "DD-RSH-CAM": {"method": {"name": "DD-RSH-CAM supercell at one k-point, with the atoms relaxed from where r²SCAN left them after a search in PBEsol, and corrected for its size, with r²SCAN's changes of energy in a larger supercell of 117 atoms", "program": "Our DFT code, after the semilocal runs in VASP 6.6.1, with our own scripts for the search, the relaxations and the size correction", "known_error": "As it's run here, against 9 measured levels of interstitials (all in Si or Ge), this method was 0.23 eV off on average, or 20% of the gap (54% at worst), and mostly too high, where guessing mid-gap is 26% off. Any that it didn't find in the gap (2) count as at its edge. That missed our pass mark, since it lacked over a fifth of the levels. It gave no value for 1 more. As it's run here, against 31 measured levels of 4d and 5d metals on a site (21 in Si or Ge), this method was 0.17 eV off on average, or 13% of the gap (32% at worst), and mostly too high, where guessing mid-gap is 25% off. Any that it didn't find in the gap (6) count as at its edge. That passed our mark. It gave no value for 2 more. The tests of the method as it's run here weren't blind: the calculation, and our rules for which values count, were refined after results on those cases had been seen, though nothing was fitted to them."}, "values": {"host_band_gap_eV": 5.13, "stable_charges": null, "transition_levels": [{"charges": "+6/+5", "above_valence_band_eV": 2.12, "below_conduction_band_eV": 3.01}, {"charges": "+5/+4", "above_valence_band_eV": 2.15, "below_conduction_band_eV": 2.98}, {"charges": "+4/+3", "above_valence_band_eV": 2.64, "below_conduction_band_eV": 2.49}, {"charges": "+3/+2", "above_valence_band_eV": 2.67, "below_conduction_band_eV": 2.47}, {"charges": "+2/+1", "above_valence_band_eV": null, "below_conduction_band_eV": null}, {"charges": "+1/0", "above_valence_band_eV": null, "below_conduction_band_eV": null}], "capture_of_a_carrier": {"charge_before": 3, "captures": "hole", "zero_phonon_line_eV": 2.64, "relaxation_energy_eV": 0.7, "mean_phonon_energy_meV": 58, "huang_rhys_factor": 12.1, "classical_barrier_to_nonradiative_capture_eV": 1.36, "emission_peak_if_radiative_eV": 1.95, "emission_width_at_300_K_eV": 0.53}}}}, "formation_energy_from_the_elements_in_mid_gap": {"about": "The guest comes from its element at 0 K, and any atom that it replaces returns to its own, so no compound limits their chemical potentials. The Fermi level is in the middle of HSE06's gap, and each method has its own lowest charge there. The elements have r²SCAN's structures and magnetic orders in each method, but for weak moments and moves worth under 0.05 eV, and any change that r²SCAN found in a larger supercell is added in each. Unless it's noted otherwise, the r²SCAN and rev-vdW-DF2 values are VASP's, shifted by our DFT code's difference from it on single points in r²SCAN. The HSE06 value comes from the same code and supercells as its levels, with no dispersion forces. The rev-vdW-DF2 value comes from single points in VASP on r²SCAN's structures and spins, at each charge within 0.5 eV of the lowest in r²SCAN. HSE06's and rev-vdW-DF2's formation energies haven't been checked against measurements. The charge in mid-gap is +4 in r²SCAN, +2 in rev-vdW-DF2. The shift of VASP's values is 0.29 eV downwards.", "r²SCAN": {"program": "VASP, shifted towards our DFT code", "charge": 4, "energy_eV": -0.7}, "HSE06": {"no_value": "It isn't settled in this method."}, "rev-vdW-DF2": {"program": "VASP, shifted towards our DFT code", "charge": 2, "energy_eV": -0.45}, "agreement": {"on_the_sign": "they agree", "spread_eV": 0.25, "spread_as_percent_of_the_mean_size": 43}}, "explaining_quantities": {"about": "These are for the first supercell, and the charges that came out stable, except those whose energy is only an estimate. Each functional relaxes from the last one's structure, and stops once it's predicted to gain under 8 meV more (16 in r²SCAN, after its first step), so distances may be a few hundredths of an Å off its own minimum, or still the last one's. One k-point can split bonds that should be equal, by as much as 6% for a soft centre in a narrow gap, and so a splitting of that size doesn't show a real distortion. A guest's move off its site may be false too. Orbitals are Kohn–Sham ones at the supercell's one k-point, which misses the band edges, and count from that functional's own valence-band top with no correction for the cell's charge, so they aren't transition levels. The nearest atoms needn't all be bonded.", "host_band_edges_on_r²SCAN's_structure_with_the_mean_potentials_aligned": {"r²SCAN": {"valence_band_top_eV": 0.0, "conduction_band_bottom_eV": 2.16}, "HSE06": {"valence_band_top_eV": -0.56, "conduction_band_bottom_eV": 3.07}}, "host_static_permittivity_in_r²SCAN_principal_values": [28.2, 28.2, 28.2], "r²SCAN": {"moments_and_shares": "within VASP's atomic spheres", "by_charge": {"+6": {"nearest_atoms_Å": {"O": [1.84, 1.88, 1.88, 1.89, 2.17, 2.23, 2.27]}, "largest_move_of_a_host_atom_Å": 0.6, "the_cell's_moment_μB": 0, "highest_filled_orbital": {"eV": -0.12, "percent_on_the_guest": 0}, "lowest_empty_orbital": {"eV": 1.71, "percent_on_the_guest": 25}}, "+4": {"nearest_atoms_Å": {"O": [2.12, 2.12, 2.12, 2.13, 2.16, 2.17, 2.17, 2.17]}, "largest_move_of_a_host_atom_Å": 0.23, "the_cell's_moment_μB": 2, "moment_on_the_guest_μB": 1.23, "highest_filled_orbital": {"eV": 0.73, "percent_on_the_guest": 49}, "lowest_empty_orbital": {"eV": 1.79, "percent_on_the_guest": 33}}, "+3": {"nearest_atoms_Å": {"O": [2.16, 2.16, 2.16, 2.16, 2.17, 2.17, 2.17, 2.17]}, "largest_move_of_a_host_atom_Å": 0.23, "the_cell's_moment_μB": 1, "moment_on_the_guest_μB": 0.67, "highest_filled_orbital": {"eV": 1.45, "percent_on_the_guest": 46}, "lowest_empty_orbital": {"eV": 1.75, "percent_on_the_guest": 36}}, "+2": {"nearest_atoms_Å": {"O": [2.19, 2.19, 2.19, 2.19, 2.19, 2.19, 2.19, 2.19]}, "largest_move_of_a_host_atom_Å": 0.18, "the_cell's_moment_μB": 0, "highest_filled_orbital": {"eV": 1.4, "percent_on_the_guest": 48}, "lowest_empty_orbital": {"eV": 2.18, "percent_on_the_guest": 0}}}}, "HSE06": {"moments_and_shares": "Hirshfeld's and Voronoi's, in our DFT code", "by_charge": {"+6": {"is_settled": false, "nearest_atoms_Å": {"O": [1.82, 1.84, 1.85, 1.86, 2.22, 2.27]}, "largest_move_of_a_host_atom_Å": 0.64, "the_cell's_moment_μB": 0, "highest_filled_orbital": {"eV": -0.13, "percent_on_the_guest": 0}, "lowest_empty_orbital": {"eV": 3.18, "percent_on_the_guest": 24}}, "+4": {"is_settled": false, "nearest_atoms_Å": {"O": [2.12, 2.12, 2.12, 2.12, 2.16, 2.16, 2.16, 2.16]}, "largest_move_of_a_host_atom_Å": 0.24, "the_cell's_moment_μB": 2, "moment_on_the_guest_μB": 1.15, "highest_filled_orbital": {"eV": 1.12, "percent_on_the_guest": 42}, "lowest_empty_orbital": {"eV": 3.12, "percent_on_the_guest": 30}}, "+3": {"is_settled": false, "nearest_atoms_Å": {"O": [2.16, 2.16, 2.16, 2.16, 2.17, 2.17, 2.17, 2.17]}, "largest_move_of_a_host_atom_Å": 0.23, "the_cell's_moment_μB": 1, "moment_on_the_guest_μB": 0.58, "highest_filled_orbital": {"eV": 1.89, "percent_on_the_guest": 42}, "lowest_empty_orbital": {"eV": 3.08, "percent_on_the_guest": 31}}, "+2": {"is_settled": false, "nearest_atoms_Å": {"O": [2.19, 2.19, 2.19, 2.19, 2.19, 2.19, 2.19, 2.19]}, "largest_move_of_a_host_atom_Å": 0.16, "the_cell's_moment_μB": 0, "highest_filled_orbital": {"eV": 1.85, "percent_on_the_guest": 42}, "lowest_empty_orbital": {"eV": 3.68, "percent_on_the_guest": 0}}}}, "DD-RSH-CAM": {"moments_and_shares": "Hirshfeld's and Voronoi's, in our DFT code", "by_charge": {"+6": {"is_settled": false, "nearest_atoms_Å": {"O": [1.81, 1.82, 1.83, 1.83, 2.24]}, "largest_move_of_a_host_atom_Å": 0.64, "the_cell's_moment_μB": 0, "highest_filled_orbital": {"eV": -0.2, "percent_on_the_guest": 0}, "lowest_empty_orbital": {"eV": 3.86, "percent_on_the_guest": 36}}, "+5": {"is_settled": false, "nearest_atoms_Å": {"O": [1.9, 1.94, 1.95, 1.96, 2.11, 2.12, 2.2]}, "largest_move_of_a_host_atom_Å": 0.58, "the_cell's_moment_μB": 1, "moment_on_the_guest_μB": 0.55, "highest_filled_orbital": {"eV": 1.94, "percent_on_the_guest": 41}, "lowest_empty_orbital": {"eV": 3.67, "percent_on_the_guest": 36}}, "+4": {"is_settled": false, "nearest_atoms_Å": {"O": [2.12, 2.12, 2.12, 2.12, 2.17, 2.17, 2.17, 2.17]}, "largest_move_of_a_host_atom_Å": 0.24, "the_cell's_moment_μB": 2, "moment_on_the_guest_μB": 1.23, "highest_filled_orbital": {"eV": 1.18, "percent_on_the_guest": 45}, "lowest_empty_orbital": {"eV": 3.8, "percent_on_the_guest": 38}}, "+3": {"is_settled": false, "nearest_atoms_Å": {"O": [2.17, 2.17, 2.17, 2.17, 2.18, 2.18, 2.18, 2.18]}, "largest_move_of_a_host_atom_Å": 0.23, "the_cell's_moment_μB": 1, "moment_on_the_guest_μB": 0.62, "highest_filled_orbital": {"eV": 2.12, "percent_on_the_guest": 46}, "lowest_empty_orbital": {"eV": 3.76, "percent_on_the_guest": 39}}, "+2": {"is_settled": false, "nearest_atoms_Å": {"O": [2.2, 2.2, 2.2, 2.2, 2.2, 2.2, 2.2, 2.2]}, "largest_move_of_a_host_atom_Å": 0.15, "the_cell's_moment_μB": 0, "highest_filled_orbital": {"eV": 2.1, "percent_on_the_guest": 47}, "lowest_empty_orbital": {"eV": 5.15, "percent_on_the_guest": 0}}}}}, "structure": {"host": {"relaxed_in": "r²SCAN", "relaxed_by": "our DFT code", "cell": {"a": 5.438}, "sites": [["Ce", "4a", 0, 0, 0], ["O", "8c", 0.25, 0.25, 0.25]], "starting_structure": "a measured one from the Crystallography Open Database"}, "defect_in_r²SCAN": {"supercell_vectors_Å": [[-2.719, 5.438, 8.156], [8.156, 5.438, 2.719], [-8.156, 5.438, -2.719]], "the_16_nearest_atoms_from_the_guest_by_charge_Å": {"+6": [["O", -1.06, 1.03, -1.09], ["O", 1.13, 0.84, 1.24], ["O", 1.16, -1.21, -0.86], ["O", -0.9, -1.19, 1.16], ["O", 1.38, 1.21, -1.16], ["O", -1.3, 1.25, 1.32], ["O", -1.26, -1.4, -1.27], ["O", 1.55, -1.65, 1.65], ["Ce", 0.12, -0.25, -2.95], ["Ce", 0.1, 2.96, 0.14], ["Ce", -2.97, -0.16, 0.12], ["Ce", 3.09, -0.19, 0.2], ["Ce", 0.13, -0.28, 3.13], ["Ce", 0.15, -3.15, 0.18], ["O", -1.26, 1.18, -3.9], ["O", -1.26, 3.9, -1.25]], "+4": [["O", -1.22, 1.22, -1.24], ["O", 1.22, 1.22, 1.24], ["O", -1.23, -1.22, 1.22], ["O", 1.24, -1.23, -1.22], ["O", -1.26, 1.25, 1.24], ["O", 1.26, 1.25, -1.24], ["O", -1.24, -1.25, -1.26], ["O", 1.24, -1.25, 1.26], ["Ce", 0.02, -0.01, -2.95], ["Ce", 0.0, 2.95, 0.0], ["Ce", 2.95, 0.0, 0.02], ["Ce", -2.95, 0.0, -0.02], ["Ce", -0.02, -0.01, 2.95], ["Ce", 0.0, -2.95, 0.0], ["O", -1.38, 4.07, -1.38], ["O", 1.38, 4.07, 1.38]], "+3": [["O", -1.24, 1.25, -1.25], ["O", -1.25, -1.25, 1.24], ["O", 1.24, 1.25, 1.25], ["O", 1.25, -1.25, -1.24], ["O", 1.26, 1.26, -1.25], ["O", -1.25, -1.26, -1.26], ["O", -1.26, 1.26, 1.25], ["O", 1.25, -1.26, 1.26], ["Ce", 0.01, 0.0, -2.9], ["Ce", -2.9, 0.0, -0.01], ["Ce", 2.9, 0.0, 0.01], ["Ce", -0.01, 0.0, 2.9], ["Ce", 0.0, 2.95, 0.0], ["Ce", 0.0, -2.95, 0.0], ["O", 1.39, -1.38, -4.08], ["O", -1.39, -1.38, 4.08]], "+2": [["O", -1.26, 1.26, -1.27], ["O", -1.27, -1.26, 1.26], ["O", 1.26, 1.26, 1.27], ["O", 1.27, 1.26, -1.26], ["O", -1.27, 1.26, 1.26], ["O", 1.27, -1.26, -1.26], ["O", -1.26, -1.26, -1.27], ["O", 1.26, -1.26, 1.27], ["Ce", 0.01, 0.0, -2.89], ["Ce", -2.89, 0.0, -0.01], ["Ce", 0.0, 2.89, 0.0], ["Ce", 2.9, 0.0, 0.01], ["Ce", -0.01, 0.0, 2.9], ["Ce", 0.0, -2.9, 0.0], ["O", 1.39, -1.38, -4.08], ["O", -4.08, 1.38, -1.39]]}}}, "notes": {"on all the methods": ["Charges from +6 to +2 were calculated, in a supercell of 60 atoms whose images lie 10.2 Å apart. There, at one mean-value k-point, away from Γ, VASP relaxed 54 defect structures with PBEsol, and then, with r²SCAN, the best at each charge that the defect held. A relaxation stops, often at its first step in the second functional, once it is predicted to gain under 4 meV more in the first or 8 meV in the second (16 after its first step), and that gain is counted. One that runs out of steps may have up to 50 meV left. The size correction (after Kumagai and Oba) uses a static permittivity of 28. Of the structures in PBEsol, 36 began from random places, at charges of +6, +5, +4, +3 and +2. Where PBEsol left other forms near the best there, the lowest few were relaxed in r²SCAN too. Last, six in PBEsol began from the best structure of a nearby charge. That stage found no clearly lower state that is counted. Since the first supercell's size can decide between close structures, one more of them, at a charge of +6, was relaxed in r²SCAN in a larger one too. No clearly lower state came of that.", "Only its likeliest places and some random ones were calculated, so a lower one may have been missed.", "A guest that takes a host atom's site, and leaves that atom between the others, can count as this defect too, but the search often misses such forms. The values aren't compared with those of the two as separate defects, which may cost less.", "Only the nearest neighbours are listed, so longer bonds may be left out.", "Every value leaves out spin–orbit coupling, which in r²SCAN narrows the host's gap by 0.07 eV (3%). It is strong in the 5d shell of W, so any level or spin that involves that shell is less sure.", "The host was relaxed with its symmetry kept. On a coarser k-mesh that both codes took, VASP's gap with the supercell's PAW files differs from our DFT code's in HSE06 by −0.149 eV (−4.1%), and in DD-RSH-CAM by −0.248 eV (−4.8%). The conduction-band bottom is set by our DFT code's gap, so depths below it from VASP's cells would change by as much against VASP's own.", "DD-RSH-CAM's share of exact exchange comes from the electronic permittivity in r²SCAN, and wasn't made self-consistent. Fitted to the screening in the random-phase approximation on r²SCAN's bands, its inverse range is 1.46 Å⁻¹.", "The search can still miss a lower structure. In 91 settled defects of a random sample, twelve further random starting structures at each charge that they held lowered the least energy at some Fermi level by over 0.1 eV in 11, in r²SCAN's first supercell. The median of those falls was 0.4 eV (17% of the gap), and the largest 1.9 eV. Counting unstable charges too, 27 of 424 states fell by over 0.1 eV. This record's values include no such further random structures.", "To scale any error here, 0.1 eV is 2.8% of this crystal's gap in HSE06. The tests and other runs of ours that the methods' notes cite mostly used earlier builds of the programs."], "on r²SCAN": ["Aligned by the mean electrostatic potential, HSE06's valence-band top lies 0.56 eV below r²SCAN's, and its conduction-band bottom 0.91 eV above r²SCAN's, whose gap is 2.16 eV with the supercell's settings. Unless it is said below, a deep level stays put while those edges move, so its depth changes by that edge's shift.", "With r²SCAN, VASP also relaxed the states that are stable or nearly so in a larger supercell, of 117 atoms whose images lie 12.8 Å apart, and corrected them likewise. That changed their energies by −0.05 eV at +6, 0.00 eV at +5, +0.01 eV at +4, +0.04 eV at +3 and 0.00 eV at +2. The results include those changes, while the structures and the relaxation that follows a capture are the first cell's. Any other charge takes the change of the nearest one that was repeated. Counting from the valence-band top, the first cell alone gave (+6/+4) at 1.41 eV; (+4/+3) at 1.87 eV; (+3/+2) at 1.95 eV; (+2/+1) not settled; (+1/0) not settled.", "The level (+6/+4) takes more than one electron at once, but there the charge +5 lies 0.07 eV higher, so near that a negative U isn't shown. The level (+2/+1) isn't settled: at a charge of +1, its electron might trap itself in so polar a crystal, and no distortion that would trap it was calculated. It isn't known whether the defect can turn negative.", "At a charge of +4, with two unpaired electrons and 65% of the atoms' spin on one W, it has 8 O at 2.12 to 2.17 Å. At a charge of +3, with one unpaired electron and 72% of the atoms' spin on one W, it has 8 O at 2.17 Å. At a charge of +2, it has 8 O at 2.19 Å. At a charge of +6, it has 6 O at 1.84 to 2.23 Å.", "From its element at 0 K, whatever else that would form, it costs 0.29 eV less.", "At a charge of +3 the defect can capture a hole from the valence-band top, which frees 1.90 eV. Of that relaxation, 0.26 eV is the correction for the cell's size, mostly for the ions' polarisation beyond it. The motion and its forces are only those within the cell. By the forces that set off that motion, the phonons' mean energy is 52 meV, and so the Huang–Rhys factor is 8.6. That makes the band 0.36 eV wide at half its height in the cold, and 0.41 eV at 300 K. The two states' parabolas cross 1.2 eV up, which is the classical barrier to capture without light. Any error in HSE06's gap passes into these energies. Stiff modes rule the phonons' mean energy, so the Huang–Rhys factor is a lower bound. This isn't the light of a transition within W's own d or f shells, which wasn't calculated. In our tests of an earlier version of this method in GaN, emission peaks were 0.15 to 0.9 eV too low, or 4 to 26% of its gap.", "Where W has a partly filled d or f shell, its levels are less sure, since r²SCAN misplaces such a shell. Much of the conduction-band bottom lies on Ce, whose 4f levels r²SCAN misplaces, so the defect's levels are less sure than usual. At a charge of +6 the correction for the cell's size is 3.1 eV. It takes the charge as a point, and hasn't been tested here at so high a charge, so what rests on that state is less sure than usual.", "These further numbers aren't settled. With a calculated band mass of 3.3 free-electron masses, a hydrogen-like model would bind the electron at a charge of +1 by roughly 0.23 eV, though it doesn't hold for so tight an orbit.", "Whether a charge more negative than +1 is stable isn't known, since that turns on an energy that this method can't give.", "These numbers aren't settled, and are only for information. With the Fermi level at the valence-band top, the formation energy came out at −0.40 eV or less at a charge of +1 and 3.17 eV or less at 0. A bound isn't a run's energy, but that of the next charge with a weakly bound carrier added.", "O₂ is taken as no richer than at 1000 K and 1 bar, and all else is at 0 K. With the Fermi level less than 1.93 eV above the valence-band top its energy is below zero, so it would form until it had pushed the Fermi level back.", "The size correction reaches 3.1 eV in the first supercell, so the energy at a charge of +6, +5 and +4 is less sure. The charge +3 is stable by only 0.01 eV, which is within this method's error, so it may not be stable at all. HSE06 often makes so wide a gap too narrow, by a few tenths of an eV or, in the widest, by over 2 eV, so levels may lie further from one edge or both than is given, and one just inside the true gap may be missed. The edges' error also passes into the formation energies of charged states, and of those with a shallow or localised carrier.", "The chemical potentials rest on energies at 0 K in r²SCAN, by our DFT code, of the elements, the host and any competing phases, each relaxed within its symmetry and searched for lower magnetic states in small cells. Those phases were picked from lists of known and predicted crystals by earlier calculations and learned potentials' estimates, so one may have been missed. Unmeasured cells that seem to be only the host with a little of the guest weren't counted.", "The potentials depend on a compound of which our lists have no measured structure. If it isn't really so stable, the defect would usually cost less."], "on HSE06": ["Our DFT code then relaxed the perfect cell and five of the defect's structures in HSE06, on the same lattice. The perfect cell's atoms hardly moved. The valence-band top is the perfect cell's highest level, moved by HSE06's step from its k-point to the true top, and the gap of 3.6 eV is HSE06's by our DFT code.", "At each structure's end our DFT code searched for a lower electronic state, with the net spin free. The atoms were held in that search, so it can miss a state that is lower only once they have moved. For the states that count it found none more than 0.03 eV lower.", "With r²SCAN, VASP also relaxed the states that are stable or nearly so in a larger supercell, of 117 atoms whose images lie 12.8 Å apart, and corrected them likewise. That changed their energies by −0.05 eV at +6, 0.00 eV at +5, +0.01 eV at +4, +0.04 eV at +3 and 0.00 eV at +2. HSE06 wasn't run in that cell, and its energies at those charges are given the same changes. Any other charge takes the change of the nearest one that was repeated.", "As the Fermi level rises through the gap, the defect's charge seems to go from +6 to +4, then +3, then +2, then +1, then 0. (+6/+4) lies 1.83 eV above the valence-band top and 1.79 eV below the conduction-band bottom. It takes more than one electron at once, but there the charge +5 lies 0.06 eV higher, so near that a negative U isn't shown. (+4/+3) lies 2.24 eV above the valence-band top and 1.39 eV below the conduction-band bottom. (+3/+2) lies 2.25 eV above the valence-band top and 1.38 eV below the conduction-band bottom. (+2/+1) isn't settled: at a charge of +1, its electron might trap itself in so polar a crystal, and no distortion that would trap it was calculated. (+1/0) isn't settled: at a charge of +1, its electron might trap itself in so polar a crystal, and no distortion that would trap it was calculated. It isn't known whether the defect can turn negative.", "Counting from the valence-band top, the study from r²SCAN's energies, in the same gap, has (+6/+4) at 1.44 eV; (+4/+3) at 1.90 eV; (+3/+2) at 1.91 eV; (+2/+1) not settled; (+1/0) not settled. Not all of that study's levels are settled.", "At a charge of +4, with two unpaired electrons and 57% of the atoms' spin on one W, it has 8 O at 2.12 to 2.16 Å. At a charge of +3, with one unpaired electron and 58% of the atoms' spin on one W, it has 8 O at 2.17 Å. At a charge of +6, it has 5 O at 1.82 to 2.22 Å. At a charge of +2, it has 8 O at 2.19 Å.", "The defect's own relaxation in HSE06 gained 0.11 eV at +6, 0.06 eV at +5, 0.01 eV at +4, 0.02 eV at +3 and 0.03 eV at +2.", "The following capture's numbers are only for information, and aren't settled, since one of its two states isn't counted as stable. At a charge of +5 the defect can capture an electron from the conduction-band bottom, which frees 1.85 eV. The atoms then move, by 7.2 amu^½ Å in mass-weighted distance, and give 0.63 eV to phonons, so the emission peaks at 1.22 eV. Of that relaxation, 0.25 eV is the correction for the cell's size, mostly for the ions' polarisation beyond it. The motion and its forces are only those within the cell. By the forces that set off that motion, the phonons' mean energy is 57 meV, and so the Huang–Rhys factor is 11. That makes the band 0.44 eV wide at half its height in the cold, and 0.50 eV at 300 K. The two states' parabolas cross 0.60 eV up, which is the classical barrier to capture without light. Any error in HSE06's gap passes into these energies. This capture is at the level (+5/+4), 1.78 eV above the valence-band top and 1.85 eV below the conduction-band bottom. That isn't among the levels above, since the state at a charge of +5 misses being stable by 0.06 eV where it comes nearest. In that state, with one unpaired electron and 48% of the atoms' spin on one W, it has 7 O at 1.90 to 2.18 Å.", "Where W has a partly filled d or f shell, its levels are less sure, since its starting structures and spins come from semilocal functionals, and a hybrid too can misplace such a shell. Much of the conduction-band bottom lies on Ce, whose 4f levels r²SCAN misplaces, so the defect's levels are less sure than usual. At a charge of +6 the correction for the cell's size is 1.7 eV. It takes the charge as a point, and hasn't been tested here at so high a charge, so what rests on that state is less sure than usual.", "The charge +3 is stable by only 0.01 eV, which is within this method's error, so it may not be stable at all. HSE06 often makes so wide a gap too narrow, by a few tenths of an eV or, in the widest, by over 2 eV, so levels may lie further from one edge or both than is given, and one just inside the true gap may be missed."], "on DD-RSH-CAM": ["Our DFT code then relaxed the perfect cell and five of the defect's structures in DD-RSH-CAM, on the same lattice. The perfect cell's atoms hardly moved. The valence-band top is the perfect cell's highest level, moved by DD-RSH-CAM's step from its k-point to the true top, and the gap of 5.1 eV is DD-RSH-CAM's by our DFT code. DD-RSH-CAM's share of exact exchange falls from 100% at short range to 15% at long range, which is the inverse of the crystal's electronic permittivity, and is half way between at 0.3 Å. Where a band edge is made of f levels, DD-RSH-CAM's gap can be far too wide. In our tests of CeO₂ and ThO₂, whose f shells are empty, it is 5.0 and 7.3 eV, where HSE06 gives 3.6 and 6.1.", "At each structure's end our DFT code searched for a lower electronic state, with the net spin free. The atoms were held in that search, so it can miss a state that is lower only once they have moved. For the states that count it found none more than 0.03 eV lower.", "With r²SCAN, VASP also relaxed the states that are stable or nearly so in a larger supercell, of 117 atoms whose images lie 12.8 Å apart, and corrected them likewise. That changed their energies by −0.05 eV at +6, 0.00 eV at +5, +0.01 eV at +4, +0.04 eV at +3 and 0.00 eV at +2. DD-RSH-CAM wasn't run in that cell, and its energies at those charges are given the same changes. Any other charge takes the change of the nearest one that was repeated.", "As the Fermi level rises through the gap, the defect's charge seems to go from +6 to +5, then +4, then +3, then +2, then +1, then 0. (+6/+5) lies 2.12 eV above the valence-band top and 3.01 eV below the conduction-band bottom. (+5/+4) lies 2.15 eV above the valence-band top and 2.98 eV below the conduction-band bottom. (+4/+3) lies 2.64 eV above the valence-band top and 2.49 eV below the conduction-band bottom. (+3/+2) lies 2.67 eV above the valence-band top and 2.47 eV below the conduction-band bottom. (+2/+1) isn't settled: at a charge of +1, its electron might trap itself in so polar a crystal, and no distortion that would trap it was calculated. (+1/0) isn't settled: at a charge of +1, its electron might trap itself in so polar a crystal, and no distortion that would trap it was calculated. It isn't known whether the defect can turn negative.", "Counting from the valence-band top, the study from r²SCAN's energies, in HSE06's gap of 3.6 eV, has (+6/+4) at 1.44 eV; (+4/+3) at 1.90 eV; (+3/+2) at 1.91 eV; (+2/+1) not settled; (+1/0) not settled. That puts (+6/+4) 2.19 eV, (+4/+3) 1.73 eV and (+3/+2) 1.72 eV below HSE06's conduction-band bottom. Not all of that study's levels are settled.", "At a charge of +4, with two unpaired electrons and 62% of the atoms' spin on one W, it has 8 O at 2.12 to 2.17 Å. At a charge of +5, with one unpaired electron and 55% of the atoms' spin on one W, it has 7 O at 1.90 to 2.20 Å. At a charge of +3, with one unpaired electron and 63% of the atoms' spin on one W, it has 8 O at 2.17 Å. At a charge of +6, it has 4 O at 1.81 to 1.83 Å. At a charge of +2, it has 8 O at 2.20 Å.", "The defect's own relaxation in DD-RSH-CAM gained 0.24 eV at +6, 0.12 eV at +5, 0.03 eV at +4, 0.05 eV at +3 and 0.09 eV at +2.", "At a charge of +3 the defect can capture a hole from the valence-band top, which frees 2.64 eV. The atoms then move, by 1.5 amu^½ Å in mass-weighted distance, and give 0.70 eV to phonons, so the emission peaks at 1.95 eV. Of that relaxation, 0.35 eV is the correction for the cell's size, mostly for the ions' polarisation beyond it. The motion and its forces are only those within the cell. By the forces that set off that motion, the phonons' mean energy is 58 meV, and so the Huang–Rhys factor is 12. That makes the band 0.47 eV wide at half its height in the cold, and 0.53 eV at 300 K. The two states' parabolas cross 1.4 eV up, which is the classical barrier to capture without light. Any error in DD-RSH-CAM's gap passes into these energies. Stiff modes rule the phonons' mean energy, so the Huang–Rhys factor is a lower bound. This isn't the light of a transition within W's own d or f shells, which wasn't calculated. This hybrid's light, as it's calculated here, wasn't checked against measurement.", "Where W has a partly filled d or f shell, its levels are less sure, since its starting structures and spins come from semilocal functionals, and a hybrid too can misplace such a shell. Much of the conduction-band bottom lies on Ce, whose 4f levels r²SCAN misplaces, so the defect's levels are less sure than usual. At a charge of +6 the correction for the cell's size is 2.0 eV. It takes the charge as a point, and hasn't been tested here at so high a charge, so what rests on that state is less sure than usual.", "The charges +5 and +3 are stable by 0.01 eV at most, which is within this method's error, so they may not all be stable."]}, "run_times": ["HSE06 single point, with a search for lower states, in our DFT code, 2 runs (60 to 61 atoms): 368 to 926 s each on 8 vCPUs (AMD EPYC, Intel Xeon).", "HSE06 relaxation, with a search for lower states, in our DFT code, 6 runs (60 to 61 atoms): 157 to 3,992 s each on 8 vCPUs (AMD EPYC, Intel Xeon).", "HSE06 band edges of the host in our DFT code (3 atoms): 9 s on 16 vCPUs (AMD EPYC).", "DD-RSH-CAM single point, with a search for lower states, in our DFT code, 2 runs (60 to 61 atoms): 608 to 804 s each on 8 vCPUs (AMD EPYC).", "DD-RSH-CAM relaxation, with a search for lower states, in our DFT code, 6 runs (60 to 61 atoms): 226 to 9,815 s each on 8 vCPUs (AMD EPYC, Intel Xeon).", "DD-RSH-CAM band edges of the host in our DFT code (3 atoms): 10 s on 16 vCPUs (AMD EPYC).", "HSE06 single point of a reference in our DFT code (1 atoms): 19 s on 8 vCPUs (AMD EPYC).", "r²SCAN single point, with a search for lower states, in our DFT code, 5 runs (60 to 61 atoms): 41 to 364 s each on 8 vCPUs (AMD EPYC, Intel Xeon).", "r²SCAN single point of a reference in our DFT code (1 atoms): 4 s on 8 vCPUs (AMD EPYC).", "G₀W₀ of the host in our DFT code (3 atoms): 9 s on 16 vCPUs (AMD EPYC).", "G₀W₀ of a doped supercell in our DFT code (61 atoms): 79 s on 16 vCPUs (AMD EPYC)."]}